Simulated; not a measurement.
{"material": "NiSi₂ on GaAs(001)", "family": "semiconductors under one contact", "design": {"semiconductor": "GaAs", "face": "(001)", "contact": "NiSi2"}, "name": "NiSi₂ on GaAs(001)", "semiconductor": "GaAs", "semiconductor_face": "(001)", "contact": "NiSi2", "contact_structure": "fluorite type", "contact_space_group": "Fm-3m", "spin": "none, so any magnetic order is left out", "terminating_element": null, "segregated_element": null, "method": "Periodic cells of alternating semiconductor and contact, each with two interfaces and its own orientation of the contact, which takes the strain. The learned potential PET-MAD chose each cell's endings and arrangement. Our DFT code then relaxed all but the semiconductor's middle in r²SCAN (PAW, 480 eV). A barrier joins r²SCAN's Fermi level to the bulk's HSE06 band edges through the electrostatic potential in that middle, with spin–orbit coupling in the valence edge. It and the interface energy are means of the cell's two interfaces. The interface energy is against the bulk semiconductor and the strained contact, whose strain energy is the learned potential's, at the chemical potentials given, which are in the middle of any range that is left free, and against the pure element for any added atoms. That with no reservoir has each cell at the potentials that favour it least, of those that the two crystals allow. A relaxation has settled once its forces are under 0.12 eV/Å and the next step promises under 0.03 eV, or once they are under 0.35 eV/Å and two steps have gained under 0.03 eV.", "check_against_measurements": {"summary": "The calculated electron barriers were compared with 84 published values, for cleanly laid metals and a few silicides on 16 semiconductors, and their difference between two semiconductors under one contact was 0.42 eV off (root mean square), or 0.38 eV without two partly finished cases. Diamond, SiC, GaN and ZnO were then set aside, as their barriers had been 0.6 to 1.2 eV off in separate checks of changing the contact, and on the other eleven it was 0.30 eV off, against 0.58 eV for predicting none, with barriers that were 0.16 eV too low on average, and nearly 0.4 eV on ZnS, ZnTe and CdTe. The difference between two contacts on one III–V crystal was worse than predicting none, and so was that between two nitrides or other such compounds on Si or Ge. On Ge, counting a later comparison, six of the seven contacts that were calculated under 0.35 eV measure 0.49 to 0.60. The ordered alloys, InAs, GaSb, AlSb, AlP, BP, BAs, BeTe, CdSe, the polar faces of CdS, compound contacts on any of these but Si and Ge, hole barriers, interface energies and the effect of changing the face are unchecked.", "properties": {"electron barrier": {"bar": "missed, with an error in a change of 0.42 eV, against a bar of 0.40 and 1.50 for predicting no change, once two partly finished cases are counted", "least_change_taken_as_resolved": "0.45 eV"}}, "failed": {"a barrier's change between two contacts on one III–V crystal": "an error in a change of 0.22 eV, against a bar of 0.40 and 0.17 for predicting no change", "a barrier's change between two nitrides or other such compounds on Si or Ge": "an error in a change of 0.36 eV, against a bar of 0.40 and 0.26 for predicting no change"}}, "notes": ["with one cell, the barrier is that of the arrangement found, and another search could give a different one", "arsenic's chemical potential is against its layers as r²SCAN relaxed them, which lie much further apart than in grey arsenic", "every interface is clean and at 0 K; the search lets the outer 3 to 4 Å of each crystal mix, which for a reactive metal can take up most or all of the contact, as that may be only 11 Å thick", "the search is short and can miss the lowest arrangement, and the barriers have no image lowering or band bending", "the k-mesh is shifted to leave out the zone's centre, so states at a band's very edge aren't sampled; a negative barrier means that the Fermi level lies in the band, and its size is rough", "VASP supplied the band edges' small steps from the k-mesh to the true extrema, and the spin–orbit shift"], "caution": "Some of these results are doubtful; see the notes after them.", "electron_barrier_eV": 0.9, "hole_barrier_eV": 0.32, "hse06_band_gap_eV": 1.23, "interface_energy_J_per_m2": 0.39, "interface_energy_with_no_reservoir_J_per_m2": 0.88, "values_are": "means over the cells", "cells_without_a_result": 0, "barrier_standard_error_eV": 0.14, "barrier_standard_error_is": "from the 0.14 eV by which such a contact's cells usually scatter", "chemical_potentials_against_the_elements_eV": {"Ga": -0.45, "As": -0.45, "Ni": -0.53, "Si": -0.26}, "cells": [{"contact_face": "(100)", "contact_strains_percent": [5.3, 5.3], "area_angstrom2": 64.3, "formula": "As32Ga28Ni24Si40", "electron_barrier_eV": 0.9, "hole_barrier_eV": 0.32, "interface_energy_J_per_m2": 0.39, "k_mesh": [4, 4, 1], "largest_force_eV_per_angstrom": 0.06, "relaxation_settled": true, "thickest_mixed_layer_angstrom": 0.0, "contact_atoms": 64, "contact_atoms_over_3.6_angstrom_from_the_semiconductors": 48, "structure_from_the_learned_potential": {"lattice_angstrom": [[8.019, 0.0, 0.0], [0.0, 8.019, 0.0], [-2.005, 2.001, 35.163]], "species": ["Ni", "Ni", "Ni", "Ni", "Si", "Si", "Si", "Si", "Si", "Si", "Si", "Si", "Ni", "Ni", "Ni", "Ni", "As", "As", "As", "As", "Ga", "Ga", "Ga", "Ga", "As", "As", "As", "As", "Ga", "Ga", "Ga", "Ga", "As", "As", "As", "As", "Ga", "Ga", "Ga", "Ga", "As", "As", "As", "As", "Ga", "Ga", "Ga", "Ga", "As", "As", "As", "As", "Ga", "Ga", "Ga", "Ga", "As", "As", "As", "As", "Ga", "Ga", "Ga", "Ga", "As", "As", "As", "As", "Ga", "Ga", "Ga", "Ga", "As", "As", "As", "As", "Ni", "Ni", "Ni", "Ni", "Si", "Si", "Si", "Si", "Si", "Si", "Si", "Si", "Ni", "Ni", "Ni", "Ni", "Si", "Si", "Si", "Si", "Si", "Si", "Si", "Si", "Ni", "Ni", "Ni", "Ni", "Si", "Si", "Si", "Si", "Si", "Si", "Si", "Si", "Ni", "Ni", "Ni", "Ni", "Si", "Si", "Si", "Si", "Si", "Si", "Si", "Si"], "cartesian_positions_angstrom": [[4.008, 4.009, -12.388], [4.008, 8.019, -12.388], [-0.002, 8.019, -12.388], [-0.002, 4.009, -12.388], [2.005, 8.013, -11.051], [2.005, 4.003, -11.051], [6.015, 4.003, -11.051], [6.015, 8.013, -11.051], [-0.002, 6.014, -11.0], [4.008, 6.014, -11.0], [4.008, 2.005, -11.0], [-0.002, 2.005, -11.0], [6.013, 6.008, -9.921], [2.003, 6.008, -9.921], [2.003, 1.998, -9.921], [6.013, 1.998, -9.921], [6.014, 4.007, -8.505], [6.014, 8.016, -8.505], [2.004, 4.007, -8.505], [2.004, 8.016, -8.505], [4.008, 4.004, -7.088], [-0.001, 4.004, -7.088], [4.008, -0.006, -7.088], [-0.001, -0.006, -7.088], [4.01, 6.009, -5.67], [4.01, 2.0, -5.67], [8.02, 6.009, -5.67], [8.02, 2.0, -5.67], [6.015, 2.005, -4.253], [6.015, 6.015, -4.253], [2.005, 2.005, -4.253], [2.005, 6.015, -4.253], [6.015, 4.01, -2.835], [6.015, 0.0, -2.835], [2.005, 4.01, -2.835], [2.005, 0.0, -2.835], [0.0, 0.0, -1.418], [0.0, 4.01, -1.418], [4.01, 0.0, -1.418], [4.01, 4.01, -1.418], [0.0, 2.005, 0.0], [0.0, 6.015, 0.0], [4.01, 2.005, 0.0], [4.01, 6.015, 0.0], [2.005, 6.015, 1.418], [2.005, 2.005, 1.418], [6.015, 6.015, 1.418], [6.015, 2.005, 1.418], [2.005, 0.0, 2.835], [2.005, 4.01, 2.835], [6.015, 0.0, 2.835], [6.015, 4.01, 2.835], [4.01, 4.01, 4.253], [4.01, 0.0, 4.253], [8.019, 4.01, 4.253], [8.019, 0.0, 4.253], [4.008, 6.014, 5.667], [4.009, 2.005, 5.668], [8.018, 6.014, 5.667], [8.018, 2.005, 5.669], [6.013, 2.007, 7.093], [2.003, 6.016, 7.09], [2.003, 2.007, 7.093], [6.013, 6.016, 7.09], [6.01, -0.001, 8.511], [6.01, 4.012, 8.511], [2.0, 8.018, 8.51], [2.001, 4.012, 8.51], [8.014, 0.005, 9.928], [-0.005, 4.014, 9.928], [4.004, 0.005, 9.927], [4.004, 4.014, 9.927], [-0.004, 2.009, 11.346], [4.006, 2.009, 11.346], [-0.004, 6.018, 11.344], [4.006, 6.018, 11.344], [1.999, 2.007, 12.762], [6.009, 2.007, 12.762], [6.009, 6.016, 12.761], [1.999, 6.016, 12.761], [6.007, 4.012, 13.842], [1.998, 4.012, 13.842], [6.007, 0.002, 13.842], [1.998, 0.002, 13.842], [4.005, 2.005, 13.892], [-0.005, 2.005, 13.892], [-0.005, 6.015, 13.891], [4.005, 6.015, 13.891], [-0.005, 4.008, 15.231], [-0.005, 8.017, 15.231], [4.004, 8.017, 15.231], [4.004, 4.008, 15.231], [-0.005, 2.005, 16.464], [-0.005, 6.014, 16.465], [4.004, 2.005, 16.464], [4.004, 6.014, 16.465], [2.001, 8.017, 16.425], [2.001, 4.008, 16.425], [6.01, 8.017, 16.425], [6.01, 4.008, 16.425], [6.011, 6.011, 17.738], [6.011, 2.002, 17.738], [2.001, 6.011, 17.738], [2.001, 2.002, 17.738], [6.01, 8.017, 19.002], [6.01, 4.007, 19.002], [2.0, 8.017, 19.002], [2.0, 4.007, 19.002], [-0.002, 6.012, 19.002], [-0.002, 2.002, 19.002], [4.007, 6.012, 19.002], [4.007, 2.002, 19.002], [4.006, 4.005, 20.27], [4.006, 8.015, 20.27], [-0.003, 4.005, 20.27], [-0.003, 8.015, 20.27], [4.007, 6.011, 21.539], [4.007, 2.001, 21.539], [-0.003, 6.011, 21.539], [-0.003, 2.001, 21.539], [6.012, 4.006, 21.58], [6.012, 8.016, 21.58], [2.002, 4.006, 21.58], [2.002, 8.016, 21.58]]}, "structure_relaxed_in_r2scan": {"lattice_angstrom": [[8.019, 0.0, 0.0], [0.0, 8.019, 0.0], [-2.008, 2.007, 35.11]], "species": ["Ni", "Ni", "Ni", "Ni", "Si", "Si", "Si", "Si", "Si", "Si", "Si", "Si", "Ni", "Ni", "Ni", "Ni", "As", "As", "As", "As", "Ga", "Ga", "Ga", "Ga", "As", "As", "As", "As", "Ga", "Ga", "Ga", "Ga", "As", "As", "As", "As", "Ga", "Ga", "Ga", "Ga", "As", "As", "As", "As", "Ga", "Ga", "Ga", "Ga", "As", "As", "As", "As", "Ga", "Ga", "Ga", "Ga", "As", "As", "As", "As", "Ga", "Ga", "Ga", "Ga", "As", "As", "As", "As", "Ga", "Ga", "Ga", "Ga", "As", "As", "As", "As", "Ni", "Ni", "Ni", "Ni", "Si", "Si", "Si", "Si", "Si", "Si", "Si", "Si", "Ni", "Ni", "Ni", "Ni", "Si", "Si", "Si", "Si", "Si", "Si", "Si", "Si", "Ni", "Ni", "Ni", "Ni", "Si", "Si", "Si", "Si", "Si", "Si", "Si", "Si", "Ni", "Ni", "Ni", "Ni", "Si", "Si", "Si", "Si", "Si", "Si", "Si", "Si"], "cartesian_positions_angstrom": [[4.007, 4.004, -12.374], [4.007, 8.013, -12.374], [-0.002, 8.013, -12.374], [-0.002, 4.004, -12.374], [2.002, 8.015, -11.06], [2.002, 4.005, -11.06], [6.012, 4.005, -11.06], [6.012, 8.015, -11.06], [-0.003, 6.009, -11.034], [4.007, 6.009, -11.034], [4.007, 1.999, -11.034], [-0.003, 1.999, -11.034], [6.012, 6.01, -9.905], [2.002, 6.01, -9.905], [2.002, 2.0, -9.905], [6.012, 2.0, -9.905], [6.012, 4.004, -8.5], [6.012, 8.014, -8.5], [2.003, 4.004, -8.5], [2.003, 8.014, -8.5], [4.008, 4.007, -7.1], [-0.002, 4.007, -7.1], [4.008, -0.003, -7.1], [-0.002, -0.003, -7.1], [4.01, 6.012, -5.674], [4.01, 2.002, -5.674], [8.019, 6.012, -5.674], [8.019, 2.002, -5.674], [6.015, 2.005, -4.253], [6.015, 6.015, -4.253], [2.005, 2.005, -4.253], [2.005, 6.015, -4.253], [6.015, 4.01, -2.835], [6.015, 0.0, -2.835], [2.005, 4.01, -2.835], [2.005, 0.0, -2.835], [0.0, 0.0, -1.418], [0.0, 4.01, -1.418], [4.01, 0.0, -1.418], [4.01, 4.01, -1.418], [0.0, 2.005, 0.0], [0.0, 6.015, 0.0], [4.01, 2.005, 0.0], [4.01, 6.015, 0.0], [2.005, 6.015, 1.418], [2.005, 2.005, 1.418], [6.015, 6.015, 1.418], [6.015, 2.005, 1.418], [2.005, 0.0, 2.835], [2.005, 4.01, 2.835], [6.015, 0.0, 2.835], [6.015, 4.01, 2.835], [4.01, 4.01, 4.253], [4.01, 0.0, 4.253], [8.019, 4.01, 4.253], [8.019, 0.0, 4.253], [4.008, 6.015, 5.675], [4.008, 2.005, 5.675], [8.018, 6.015, 5.675], [8.018, 2.005, 5.675], [6.012, 2.005, 7.101], [2.003, 6.014, 7.101], [2.003, 2.005, 7.101], [6.012, 6.014, 7.101], [6.011, -0.0, 8.523], [6.011, 4.009, 8.523], [2.001, 8.019, 8.523], [2.001, 4.009, 8.523], [8.016, -0.0, 9.951], [-0.004, 4.01, 9.951], [4.006, -0.0, 9.951], [4.006, 4.01, 9.951], [-0.006, 2.004, 11.353], [4.004, 2.004, 11.353], [-0.006, 6.014, 11.354], [4.004, 6.014, 11.354], [1.999, 2.002, 12.759], [6.009, 2.002, 12.759], [6.009, 6.012, 12.76], [1.999, 6.012, 12.76], [6.008, 4.007, 13.89], [1.998, 4.007, 13.89], [6.008, -0.002, 13.89], [1.998, -0.002, 13.89], [4.004, 2.001, 13.916], [-0.006, 2.001, 13.916], [-0.006, 6.011, 13.916], [4.004, 6.011, 13.916], [-0.006, 4.006, 15.232], [-0.006, 8.016, 15.232], [4.004, 8.016, 15.232], [4.004, 4.006, 15.232], [-0.006, 2.001, 16.474], [-0.006, 6.011, 16.475], [4.004, 2.001, 16.474], [4.004, 6.011, 16.475], [1.999, 8.015, 16.446], [1.999, 4.006, 16.446], [6.008, 8.015, 16.446], [6.008, 4.006, 16.446], [6.009, 6.011, 17.735], [6.009, 2.001, 17.735], [1.999, 6.011, 17.735], [1.999, 2.001, 17.735], [6.009, 8.015, 18.985], [6.009, 4.006, 18.985], [1.999, 8.015, 18.985], [1.999, 4.006, 18.985], [-0.006, 6.01, 18.985], [-0.006, 2.001, 18.985], [4.004, 6.01, 18.985], [4.004, 2.001, 18.985], [4.004, 4.005, 20.236], [4.004, 8.015, 20.236], [-0.006, 4.005, 20.236], [-0.006, 8.015, 20.236], [4.004, 6.01, 21.495], [4.004, 2.001, 21.495], [-0.006, 6.01, 21.495], [-0.005, 2.001, 21.495], [6.009, 4.006, 21.523], [6.009, 8.016, 21.523], [1.999, 4.006, 21.523], [1.999, 8.016, 21.523]]}}], "notes_on_the_results": {"notes": ["in cell 1 the two interfaces together are rich in the semiconductor's anions, as the search could choose among a face's endings and add atoms; a real contact with fewer to draw on could have another barrier", "the search could add or remove atoms at the chemical potentials given, as if from a reservoir, and the interface energy includes what that gained; had the two crystals been their only source, with pure elements left over, the same cells would give 0.88 J/m², or less if those elements reacted in turn", "the calculated gap is 0.2 to 0.4 eV narrower than the measured one"]}, "run_times": ["structure search with the learned potential PET-MAD, 5 runs (123 to 207 atoms): 658 to 1,045 s each on 16 vCPUs (AMD EPYC, Intel Xeon).", "r²SCAN relaxation in our DFT code (124 atoms): 116 s on 16 vCPUs (AMD EPYC).", "r²SCAN single point in our DFT code (124 atoms): 497 s on 16 vCPUs (AMD EPYC)."]}